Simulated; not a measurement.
{"formula": "BaHgCr2O8", "space_group": "R-3", "property": "orbital make-up of the electronic states", "method": {"name": "r²SCAN, with Löwdin's projections of the states", "program": "our DFT code", "known_error": "In our tests on 61 crystals, our DFT code and VASP agreed within 0.05 eV on a centre and 1 point on a share nine times in ten, but another choice of orbitals often changes a share by 10 to 60% of itself, and typically moves a centre by 0.1 eV, or by 0.3 for an early metal's d and 0.7 for a metal's p."}, "notes": ["Our DFT code projects the states on free atoms' orbitals, made orthogonal by Löwdin's method, and our own script averages over energy, so counts and shares are approximate.", "A shell's centre is the mean energy of the middle 80% of its filled states, over all its element's atoms, and its marks are the means around their 10% and 90% points. Its count includes its share of the bonds, so a formally empty shell has one too.", "What a shell has below the lowest energy that is counted, as in the 2s bands of N, O and F, is left out, so its count can be short.", "Energies are from the valence-band top, and states are counted down to −12 eV, or −17 for Ba 5p and Hg 5d. A shell may have gaps between its marks, so its centre is a mean and needn't be a level. Weight in a distant band can pull a mark far out, and the centre too.", "The shares of the highest filled and the lowest empty state are means over any states that are degenerate with them. Those within 0.3 eV can differ, since a flatter band nearby can outweigh that state.", "The rest of the states lies in shells that aren't named, such as most elements' outer s, or in no orbital, as between the atoms. Most metals' empty p shells aren't projected on, so their neighbours' counts and shares take in part of that weight.", "The empty d shell of Ba is projected on for the shares, and not for the counts.", "The d shell of Ba is wide enough to take in part of the neighbours' states, so its weight in the filled states can be too high.", "These states are calculated without spin–orbit coupling, which would split Ba 5p and Hg 5d.", "The remaining notes are on the crystal's structure and ground state.", "The gap in r²SCAN is typically 20 to 30% too narrow, by our tests."], "structure": {"cell": {"a": 5.201, "c": 22.21}, "sites": [["Ba", "3a", 0, 0, 0], ["Hg", "3b", 0, 0, 0.5], ["Cr", "6c", 0, 0, 0.2502], ["O", "6c", 0, 0, 0.3238], ["O", "18f", 0.0193, 0.3115, 0.7717]], "relaxed_in": "r²SCAN", "starting_structure": "a calculated one from the Alexandria database"}, "values": {"filled_shells": {"Ba 5p": {"electrons_per_atom": 5.9, "centre_eV": -10.48, "lower_mark_eV": -10.6, "upper_mark_eV": -9.9}, "Hg 5d": {"electrons_per_atom": 9.8, "centre_eV": -4.48, "lower_mark_eV": -5.5, "upper_mark_eV": -1.7}, "Cr 3d": {"electrons_per_atom": 3.9, "centre_eV": -3.74, "lower_mark_eV": -5.0, "upper_mark_eV": -2.5}, "O 2p": {"electrons_per_atom": 4.8, "centre_eV": -2.27, "lower_mark_eV": -4.6, "upper_mark_eV": -0.6}}, "shares_within_0.3_eV_of_the_valence_band_top_percent": {"O 2p": 82, "Hg 5d": 14, "Cr 3d": 2, "the rest": 2}, "shares_within_0.3_eV_of_the_conduction_band_bottom_percent": {"Cr 3d": 47, "O 2p": 28, "Ba 5d": 1, "the rest": 23}, "shares_of_the_highest_filled_state_percent": {"O 2p": 82, "Hg 5d": 15, "Cr 3d": 2, "the rest": 2}, "shares_of_the_lowest_empty_state_percent": {"Cr 3d": 48, "O 2p": 27, "Ba 5d": 1, "the rest": 25}}, "ground_state": {"method": "r²SCAN", "program": "our DFT code", "energy_above_hull_meV_per_atom": 27, "magnetic_order": "none"}, "notes_on_the_results": {"notes": ["The highest energy at which Ba 5p holds most of the states is −10.35 eV, and the next band begins 4.75 eV above that."]}, "run_times": {"this_property": ["Our DFT code, r²SCAN single point with density of states, 2 runs (12 atoms, 6×6×6 k-mesh, 13×13×13 k-mesh for the density of states): 29 to 44 s each on 16 vCPUs (Intel Xeon).", "Of these, the runs added for the analysis of the shells (methods run: r²SCAN) used 7.7 vCPU-minutes.", "Of these, the runs added for the analysis of the band edges (methods run: r²SCAN) used 12 vCPU-minutes.", "A calculation may also rest on runs that weren't added for it."]}}